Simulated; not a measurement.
{"formula": "Li2Cu2NpS4", "space_group": "C2/m", "property": "effective masses", "method": {"name": "r²SCAN without spin–orbit coupling or phonons, as the bare bands' conductivity masses, averaged over each edge's carriers at 300 K", "program": "The DFT code and BoltzTraP2 26.3.1", "known_error": "We have no test on magnets or on bands as narrow as its electrons', whose masses depend strongly on the functional, and whose real carriers often hop as small polarons."}, "notes": ["A carrier's mass is the harmonic mean over directions.", "The distance to the next band is the least at one k-point, among the states within 0.1 eV of the edge.", "The masses are averaged over magnetic domains.", "The moments are held in their order, which a real crystal may have lost at 300 K. Another order, even of nearly the same energy, can halve or double a heavy mass.", "In reality an actinide's 5f bands are much changed by spin–orbit coupling and by correlation, which are left out, so the figures for any edge that is made of them are only a rough guide.", "The remaining notes are on the crystal's structure and ground state.", "A partly filled 5f shell has several states in r²SCAN, and a calculation can end in one that is up to 0.1 eV per atom above the lowest, with another gap and another ranking of the magnetic orders.", "The ground state's moments on neptunium are the spins alone, without the orbital moments that spin–orbit coupling brings. The real moments on neptunium, and their order, may be quite different, or they may vanish.", "r²SCAN puts the filled 5f levels of neptunium too high and the empty ones too low, so the real gap may be much wider than r²SCAN's.", "r²SCAN can choose the wrong magnetic order, or give one to a crystal that really has none."], "caution": "Some of these results are doubtful; see the notes after them.", "structure": {"cell": {"a": 13.848, "b": 3.778, "c": 7.495, "beta": 121.1}, "sites": [["Li", "4i", 0.1436, 0, 0.7265], ["Cu", "4i", 0.3235, 0, 0.6166], ["Np", "2a", 0, 0, 0], ["S", "4i", 0.2261, 0, 0.2509], ["S", "4i", 0.4856, 0, 0.2454]], "relaxed_in": "r²SCAN", "starting_structure": "a calculated one from the Alexandria database"}, "values": {"electron_mass_mₑ": 3.0, "electron_masses_by_direction_mₑ": {"at 19° from [101]": 2.4, "along b": 2.7, "at 18° from [10−1]": 4.9}, "electron_density_of_states_mass_mₑ": 2.8, "effective_density_of_conduction_states_at_300_K_per_cm3": 1.2e+20, "distance_to_the_next_conduction_band_of_its_spin_eV": 0.07, "hole_mass_mₑ": 1.3, "hole_masses_by_direction_mₑ": {"along b": 0.5, "at 9° from the normal to the ab plane": 3.9, "at 9° from a": 14}, "hole_density_of_states_mass_mₑ": 2.4, "effective_density_of_valence_states_at_300_K_per_cm3": 9.3e+19, "distance_to_the_next_valence_band_of_its_spin_eV": 0.23}, "ground_state": {"method": "r²SCAN", "program": "dft", "energy_above_hull_meV_per_atom": 6, "magnetic_order": "antiferromagnetic"}, "notes_on_the_results": {"notes": ["The gap of these bands, 0.77 eV, is well under HSE06's, 1.70, so their edges may be other states than the real ones, or have other shapes.", "The magnetic cell is twice as large as the crystal's primitive cell. That folds the bands, so the next band can be the same one, brought from another wavevector."]}, "run_times": {"this_property": ["r²SCAN single point with band energies, 5 runs (18 atoms, 120 k-points, spin-polarised): from 3.1 min (bands at 320 k-points) to 8.0 min (bands at 267 k-points) on 16 vCPUs, summing to 29 min.", "BoltzTraP2, band interpolation and Boltzmann transport (18 atoms, 12 bands, 616 irreducible k-points): 12 s on 4 vCPUs (AMD EPYC).", "Together these used 7.7 vCPU-hours."]}}